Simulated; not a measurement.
{"material": "amorphous SiO₂/largely crystalline HfO₂ with an oxide layer of 50% Ca and 50% Pb", "family": "dipole layers between amorphous silica and largely crystalline hafnia", "design": {"dopant": "Ca", "codopant": "Pb", "share": 50}, "added_cations_1e14_per_cm2": {"Ca": 3.63, "Pb": 3.63}, "method": "Learned potentials made this structure. NEP89 quenched the two films, and PET-MAD relaxed them, and then, with every mass set to 25 u, melted the middle of the stack at 5000 K, held it at 3200 K for 4.5 ps, cooled it to 1400 K in 9 ps and then to 100 K, and relaxed it. r²SCAN at 500 eV (PAW, Γ point, dipole correction) then relaxed it for up to 12 steps, towards 0.12 eV/Å. Atoms tagged 0 stayed where the potentials put them, and those tagged 2 moved as one body. The undoped stacks' and crystalline oxides' values were calculated beforehand in the DFT code, with the same PAW files. A threshold shift is the vacuum step of a blank, which is the same stack with a layer of HfO₂, less this stack's.", "check_against_measurements": "This method missed its check: for six elements, differences between mean shifts were 0.32 V off, where 0.25 was allowed and predicting no change gives 0.44. That supports a large change's direction, and not its size. The other quantities are unchecked. No measured shift was compared for Ca. No measured shift was compared for Pb.", "limits": "There is no silicon channel, gate metal or fixed charge, and the layer was put at the interface by hand. The potentials have no explicit long-range electrostatics. PET-MAD's energies favour large dipoles more than r²SCAN's do, so it probably exaggerates differences between layers. The slab's free faces can set its gap. The melt's height is fixed by an assumed volume for each oxide, which the added thickness mostly repeats.", "note": "This is one small glass. Its step scatters from glass to glass by 0.6 to 1.2 V, depending on the layer, so only the mean of many is a prediction. A state's shares are as the DFT code divides it among the atoms, and another division would give other shares.", "zero_of_the_shifts": "The blank only adds HfO₂ to HfO₂, which should shift nothing, yet its vacuum step lies 0.26 ± 0.05 V from that of the stack with no layer, for an unknown cause. So the zero of these shifts is unsure by about that much, and those from the blank were mostly more negative than the measured ones.", "threshold_shift_of_all_cells_V": {"mean": -0.841, "standard_error": 0.073, "cells": 128, "mean_from_the_stack_with_no_layer": -0.576}, "r2SCAN": {"vacuum_step_hafnia_less_silica_eV": -1.267, "slab_gap_eV": 3.92, "highest_filled_state_shares": {"Si": 0.03, "O": 0.7, "Hf": 0.02, "Pb": 0.25, "Ca": 0.0}, "lowest_empty_state_shares": {"Si": 0.01, "O": 0.36, "Hf": 0.01, "Pb": 0.56, "Ca": 0.05}, "threshold_shift_V": -0.241, "largest_force_left_eV_per_angstrom": 0.111, "dopants": {"Ca": {"effective_coordination_number": 4.88, "oxygen_bond_angstrom": 2.321, "share_of_its_oxygens_on_Si": 0.48, "share_of_its_oxygens_on_Hf": 0.81}, "Pb": {"effective_coordination_number": 3.51, "oxygen_bond_angstrom": 2.356, "share_of_its_oxygens_on_Si": 0.6, "share_of_its_oxygens_on_Hf": 0.53}}, "Si_O_Si_bridges": 40, "oxygens_on_one_Si": 16, "O_O_bonds": 0}, "structure_from_the_learned_potentials": {"cell_angstrom": [10.5, 10.5, 29.0], "elements": "Si O O O O O O Si O Si O O Si O Si Si O O O O O O O Si O Si Si Si O Si O O Si O Si O O O Si Si O O O O O O Si Si O O O O O O Si Si O O O O O Si Si O O O O Si O Si O Si O Hf Hf O Hf Hf Hf O O Hf Hf O O Hf Hf O Hf O O O O O O O Hf O Hf Hf O O O Hf O O O O O O Hf O O Hf O O O Hf O O O Hf O O O Hf O Hf O O O O O O O Hf Hf O Hf Hf O O O O O Pb O Ca O Ca O Pb O Pb Ca O O Ca O Pb", "tags": "0001010101010001011001101010100111000001011010011110001100101100101111101222212122212212112121222111122122112211111112222221122111212121122121111111111111111111", "positions_angstrom": [[4.192, 7.309, 6.21], [10.113, 2.678, 6.886], [5.676, 0.878, 5.088], [1.137, 9.594, 14.523], [7.445, 2.252, 6.593], [4.63, 4.369, 14.935], [2.158, 2.069, 6.364], [5.538, 10.012, 10.826], [2.629, 6.923, 5.982], [2.703, 2.073, 12.921], [1.363, 6.406, 8.31], [4.572, 4.676, 12.089], [7.486, 5.762, 8.544], [6.693, 7.176, 8.431], [5.198, 10.013, 5.907], [8.443, 0.272, 9.765], [8.448, 8.192, 6.343], [7.765, 5.092, 9.973], [4.125, 1.375, 13.275], [10.499, 6.681, 5.943], [5.989, 3.708, 5.22], [4.18, 3.255, 9.866], [10.399, 4.792, 10.056], [3.377, 1.341, 7.16], [5.142, 9.641, 12.356], [1.363, 6.176, 6.683], [5.258, 3.104, 15.846], [5.959, 2.256, 5.97], [4.61, 0.713, 10.352], [1.162, 3.162, 7.046], [6.44, 9.789, 6.928], [2.68, 3.612, 13.459], [1.311, 4.926, 9.303], [9.556, 0.026, 10.874], [8.837, 1.728, 7.191], [5.156, 6.067, 5.85], [8.263, 9.516, 8.746], [6.666, 4.734, 7.59], [5.213, 7.354, 9.048], [9.388, 4.996, 16.865], [4.788, 8.552, 5.304], [1.497, 0.947, 16.398], [4.843, 5.953, 9.793], [4.737, 2.256, 7.07], [7.047, 0.163, 10.71], [1.644, 3.34, 8.602], [6.424, 5.077, 5.996], [4.051, 4.739, 10.536], [9.065, 8.82, 13.334], [2.473, 5.144, 10.41], [6.604, 0.347, 14.089], [8.926, 6.031, 7.861], [8.643, 1.626, 8.798], [3.774, 10.405, 6.576], [0.824, 0.608, 14.932], [9.042, 4.843, 11.008], [4.245, 7.67, 7.808], [7.83, 5.786, 5.496], [5.277, 8.636, 10.024], [1.404, 4.589, 6.36], [9.05, 4.045, 18.13], [5.074, 0.083, 13.695], [8.938, 6.659, 6.35], [8.978, 0.225, 6.578], [1.41, 1.547, 13.757], [2.813, 1.052, 8.657], [2.89, 5.677, 17.438], [3.46, 1.773, 10.01], [2.47, 1.909, 11.315], [3.793, 4.808, 13.543], [9.089, 6.169, 11.95], [8.029, 9.513, 7.136], [3.279, 6.255, 13.802], [9.608, 1.602, 23.485], [4.36, 9.435, 22.384], [0.861, 7.996, 23.909], [6.108, 1.6, 23.486], [0.798, 10.366, 18.372], [9.608, 6.851, 23.484], [2.747, 8.681, 17.074], [2.61, 8.318, 22.092], [7.857, 9.438, 22.388], [2.609, 6.848, 23.481], [4.306, 4.117, 20.325], [0.855, 5.555, 23.851], [0.859, 4.184, 22.383], [9.447, 5.352, 19.711], [7.854, 5.558, 23.858], [2.78, 1.936, 19.954], [0.817, 9.455, 20.137], [7.86, 2.75, 23.912], [0.569, 7.219, 15.256], [6.109, 3.07, 22.096], [4.048, 2.009, 16.005], [7.86, 7.999, 23.912], [4.358, 7.996, 23.91], [7.857, 4.188, 22.386], [5.469, 3.67, 17.376], [8.574, 8.45, 18.362], [5.986, 0.042, 19.552], [0.091, 8.707, 17.414], [2.609, 3.068, 22.091], [4.356, 2.747, 23.91], [1.127, 6.836, 17.172], [7.854, 0.308, 23.86], [9.597, 0.349, 21.901], [0.496, 4.879, 16.586], [1.211, 6.691, 19.213], [0.861, 2.746, 23.909], [2.604, 0.344, 21.899], [2.612, 5.224, 19.551], [7.868, 4.194, 20.352], [4.627, 9.339, 20.352], [3.672, 0.056, 16.751], [2.787, 0.386, 18.664], [8.176, 8.685, 16.4], [8.746, 3.581, 11.98], [0.859, 9.434, 22.384], [9.607, 8.322, 22.096], [6.104, 0.347, 21.9], [0.855, 0.305, 23.853], [4.358, 4.185, 22.383], [2.605, 5.594, 21.899], [0.533, 1.56, 19.602], [6.503, 8.451, 18.652], [6.109, 6.848, 23.485], [6.103, 5.597, 21.898], [6.066, 7.083, 20.058], [9.468, 6.466, 17.745], [4.105, 6.711, 19.745], [4.359, 0.305, 23.856], [8.266, 7.044, 19.928], [6.11, 8.321, 22.097], [4.772, 1.72, 19.802], [9.596, 5.598, 21.899], [6.061, 3.516, 19.371], [9.087, 1.126, 20.011], [9.608, 3.072, 22.096], [2.609, 1.599, 23.483], [9.777, 8.706, 15.16], [4.358, 5.554, 23.854], [7.9, 9.855, 20.269], [7.292, 1.805, 19.401], [0.769, 4.423, 20.325], [9.239, 0.075, 18.329], [5.099, 6.17, 17.008], [2.515, 3.325, 18.656], [2.775, 8.451, 19.59], [6.247, 5.526, 18.86], [2.211, 3.48, 16.462], [5.424, 0.127, 17.599], [10.176, 8.084, 11.622], [6.652, 2.769, 15.159], [7.474, 0.823, 16.193], [2.726, 8.106, 14.664], [9.693, 0.544, 14.987], [8.447, 5.094, 15.608], [8.528, 0.573, 12.816], [4.241, 9.832, 14.888], [7.521, 4.73, 13.637]]}, "structure_after_r2SCAN": {"cell_angstrom": [10.5, 10.5, 29.0], "elements": "Si O O O O O O Si O Si O O Si O Si Si O O O O O O O Si O Si Si Si O Si O O Si O Si O O O Si Si O O O O O O Si Si O O O O O O Si Si O O O O O Si Si O O O O Si O Si O Si O Hf Hf O Hf Hf Hf O O Hf Hf O O Hf Hf O Hf O O O O O O O Hf O Hf Hf O O O Hf O O O O O O Hf O O Hf O O O Hf O O O Hf O O O Hf O Hf O O O O O O O Hf Hf O Hf Hf O O O O O Pb O Ca O Ca O Pb O Pb Ca O O Ca O Pb", "tags": "0001010101010001011001101010100111000001011010011110001100101100101111101222212122212212112121222111122122112211111112222221122111212121122121111111111111111111", "positions_angstrom": [[4.192, 7.309, 6.21], [10.113, 2.678, 6.886], [5.676, 0.878, 5.088], [1.228, 9.916, 14.304], [7.445, 2.252, 6.593], [4.619, 4.691, 14.804], [2.158, 2.069, 6.364], [5.551, 10.056, 10.772], [2.629, 6.923, 5.982], [2.705, 2.324, 12.787], [1.363, 6.406, 8.31], [4.654, 4.691, 11.987], [7.486, 5.762, 8.544], [6.693, 7.176, 8.431], [5.198, 10.013, 5.907], [8.451, 0.28, 9.74], [8.448, 8.192, 6.343], [7.771, 5.1, 9.973], [4.114, 1.592, 13.127], [10.499, 6.681, 5.943], [5.989, 3.708, 5.22], [4.243, 3.29, 9.742], [10.413, 4.8, 10.04], [3.377, 1.341, 7.16], [5.114, 9.761, 12.306], [1.363, 6.176, 6.683], [5.324, 3.445, 15.675], [5.959, 2.256, 5.97], [4.652, 0.777, 10.285], [1.162, 3.162, 7.046], [6.44, 9.789, 6.928], [2.695, 3.857, 13.345], [1.321, 4.928, 9.294], [9.603, 0.106, 10.813], [8.837, 1.728, 7.191], [5.156, 6.067, 5.85], [8.263, 9.516, 8.746], [6.666, 4.734, 7.59], [5.213, 7.354, 9.048], [9.593, 5.396, 16.66], [4.788, 8.552, 5.304], [1.579, 1.278, 16.178], [4.862, 5.958, 9.749], [4.737, 2.256, 7.07], [7.067, 0.186, 10.677], [1.644, 3.34, 8.602], [6.424, 5.077, 5.996], [4.083, 4.741, 10.459], [9.086, 9.069, 13.194], [2.503, 5.131, 10.38], [6.643, 0.699, 13.851], [8.926, 6.031, 7.861], [8.643, 1.626, 8.798], [3.774, 10.405, 6.576], [0.872, 0.906, 14.742], [9.075, 4.947, 10.993], [4.245, 7.67, 7.808], [7.83, 5.786, 5.496], [5.278, 8.658, 10.008], [1.404, 4.589, 6.36], [9.277, 4.444, 17.933], [5.116, 0.344, 13.539], [8.938, 6.659, 6.35], [8.978, 0.225, 6.578], [1.353, 1.858, 13.543], [2.813, 1.052, 8.657], [3.073, 6.096, 17.226], [3.499, 1.833, 9.943], [2.481, 2.077, 11.196], [3.828, 5.037, 13.372], [9.13, 6.34, 11.825], [8.029, 9.513, 7.136], [3.356, 6.519, 13.476], [9.74, 2.132, 23.239], [4.492, 9.965, 22.138], [0.994, 8.526, 23.663], [6.241, 2.13, 23.24], [0.869, 10.808, 18.128], [9.74, 7.381, 23.238], [2.829, 8.991, 16.852], [2.742, 8.848, 21.846], [7.99, 9.968, 22.142], [2.742, 7.378, 23.235], [4.486, 4.655, 20.088], [0.988, 6.085, 23.605], [0.991, 4.714, 22.137], [9.619, 5.808, 19.468], [7.986, 6.088, 23.612], [2.882, 2.316, 19.728], [0.909, 9.919, 19.903], [7.992, 3.28, 23.665], [0.691, 7.58, 15.036], [6.242, 3.6, 21.85], [4.137, 2.33, 15.818], [7.993, 8.529, 23.666], [4.491, 8.526, 23.664], [7.99, 4.718, 22.14], [5.552, 4.05, 17.174], [8.697, 8.875, 18.15], [6.104, 0.509, 19.326], [0.183, 9.136, 17.175], [2.742, 3.598, 21.845], [4.489, 3.277, 23.664], [1.328, 7.309, 16.944], [7.986, 0.839, 23.614], [9.729, 0.879, 21.654], [0.698, 5.31, 16.389], [1.351, 7.133, 18.975], [0.994, 3.276, 23.663], [2.737, 0.874, 21.653], [2.773, 5.665, 19.308], [7.998, 4.682, 20.106], [4.691, 9.895, 20.124], [3.75, 0.398, 16.552], [2.875, 0.779, 18.43], [8.233, 9.018, 16.218], [8.788, 3.738, 12.037], [0.992, 9.964, 22.137], [9.74, 8.853, 21.85], [6.237, 0.878, 21.654], [0.988, 0.836, 23.607], [4.491, 4.716, 22.137], [2.738, 6.124, 21.652], [0.639, 2.012, 19.327], [6.631, 8.938, 18.495], [6.242, 7.378, 23.239], [6.235, 6.127, 21.652], [6.209, 7.492, 19.821], [9.621, 6.876, 17.519], [4.254, 7.199, 19.506], [4.492, 0.835, 23.61], [8.405, 7.493, 19.689], [6.242, 8.851, 21.85], [4.875, 2.202, 19.566], [9.729, 6.128, 21.653], [6.189, 3.978, 19.142], [9.19, 1.624, 19.743], [9.741, 3.602, 21.85], [2.742, 2.129, 23.237], [9.844, 9.029, 14.984], [4.491, 6.084, 23.608], [8.03, 10.366, 20.047], [7.396, 2.273, 19.102], [0.918, 4.894, 20.088], [9.327, 0.527, 18.08], [5.241, 6.608, 16.725], [2.67, 3.751, 18.468], [2.88, 8.899, 19.4], [6.395, 5.985, 18.556], [2.363, 3.898, 16.268], [5.504, 0.518, 17.378], [10.228, 8.268, 11.54], [6.705, 3.13, 14.955], [7.512, 1.148, 15.998], [2.828, 8.416, 14.298], [9.745, 0.807, 14.836], [8.646, 5.429, 15.405], [8.614, 0.919, 12.68], [4.342, 10.099, 14.762], [7.54, 5.029, 13.555]]}, "run_times": ["melt and quench of 2 cells with the learned potential PET-MAD, 64 runs (160 atoms): 2,418 to 5,605 s each on 4 vCPUs (AMD EPYC, Intel Xeon).", "r²SCAN relaxation, 128 runs (160 atoms): 101 to 1,026 s each on 16 vCPUs (AMD EPYC, Intel Xeon).", "HSE06 single point, 4 runs (160 atoms): 413 to 654 s each on 16 vCPUs (AMD EPYC)."]}